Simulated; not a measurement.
{"formula": "C13H11NO3S", "space_group": "P-1", "property": "effective masses", "method": {"name": "r²SCAN+rVV10 without spin–orbit coupling or phonons, as the bare bands' conductivity masses, averaged over each edge's carriers at 300 K", "program": "The DFT code and BoltzTraP2 26.3.1"}, "notes": ["A carrier's mass is the harmonic mean over directions.", "The distance to the next band is the least at one k-point, among the states within 0.1 eV of the edge.", "A density-of-states mass gives the effective density of states at 300 K, and can lie under the conductivity mass where a band isn't parabolic.", "Coordinates of k are in the reciprocal axes of the conventional cell.", "The remaining notes are on the crystal's structure and ground state.", "In a crystal of molecules, the gap in r²SCAN+rVV10 was typically 35 to 45% narrower than by G₀W₀ in our tests."], "values": {"electron_mass_mₑ": 6.1, "electron_masses_by_direction_mₑ": {"at 3° from the normal to the bc plane": 3.3, "at 4° from [011]": 6.4, "at 3° from [01−1]": 31}, "electron_density_of_states_mass_mₑ": 5.8, "effective_density_of_conduction_states_at_300_K_per_cm3": 3.5e+20, "conduction_bottom_at": "zone-boundary point k = (−0.5, 0.5, 0.5)", "distance_to_the_next_conduction_band_eV": 0.0, "hole_mass_mₑ": 5.1, "hole_masses_by_direction_mₑ": {"at 17° from b": 3.9, "at 25° from a": 5.0, "at 21° from the normal to the ab plane": 7.9}, "hole_density_of_states_mass_mₑ": 3.6, "effective_density_of_valence_states_at_300_K_per_cm3": 1.7e+20, "valence_top_at": "zone-boundary point k = (0.5, −0.5, 0)", "distance_to_the_next_valence_band_eV": 0.01}, "structure": {"cell": {"a": 5.617, "b": 10.08, "c": 10.085, "alpha": 90.1, "beta": 97.04, "gamma": 100.35}, "sites": [["C", "2i", 0.0045, 0.068, 0.2665], ["C", "2i", 0.071, 0.8441, 0.3245], ["C", "2i", 0.1393, 0.9652, 0.2618], ["C", "2i", 0.1377, 0.1725, 0.6115], ["C", "2i", 0.1743, 0.3072, 0.9905], ["C", "2i", 0.2031, 0.9505, 0.6682], ["C", "2i", 0.2373, 0.4122, 0.0844], ["C", "2i", 0.2767, 0.0721, 0.6078], ["C", "2i", 0.3319, 0.2167, 0.9804], ["C", "2i", 0.3862, 0.6637, 0.8407], ["C", "2i", 0.4496, 0.7687, 0.935], ["C", "2i", 0.4572, 0.428, 0.169], ["C", "2i", 0.4881, 0.4528, 0.7382], ["H", "2i", 0.0037, 0.2965, 0.9245], ["H", "2i", 0.0642, 0.1634, 0.2204], ["H", "2i", 0.1191, 0.4846, 0.094], ["H", "2i", 0.1782, 0.7648, 0.324], ["H", "2i", 0.197, 0.5215, 0.621], ["H", "2i", 0.2139, 0.6535, 0.7766], ["H", "2i", 0.3004, 0.9801, 0.2105], ["H", "2i", 0.3058, 0.8698, 0.6624], ["H", "2i", 0.2853, 0.1356, 0.9058], ["H", "2i", 0.3264, 0.8389, 0.9433], ["H", "2i", 0.4379, 0.0896, 0.5569], ["O", "2i", 0.0103, 0.3542, 0.4448], ["O", "2i", 0.3888, 0.6358, 0.2533], ["O", "2i", 0.4329, 0.3104, 0.4624], ["N", "2i", 0.2856, 0.4429, 0.6433], ["S", "2i", 0.2219, 0.3217, 0.5253]], "relaxed_in": "r²SCAN+rVV10", "starting_structure": "a measured one from the Crystallography Open Database"}, "ground_state": {"method": "r²SCAN+rVV10", "program": "dft", "energy_above_hull_meV_per_atom": 227, "magnetic_order": "none"}, "notes_on_the_results": {"notes": ["The remaining notes are on the crystal's structure and ground state.", "Its volume ends 7% smaller than in the measured structure from which it began. The calculation leaves out thermal and zero-point expansion."], "on_the_method": {"known_error": "We have no test on crystals of molecules or on bands as narrow as its electrons' and holes', whose masses depend strongly on the functional, and whose real carriers often hop as small polarons."}}, "run_times": {"this_property": ["r²SCAN+rVV10 single point with band energies, 5 runs (58 atoms, 20 k-points): from 16 s (bands at 61 k-points) to 79 s (bands at 280 k-points) on 16 vCPUs, summing to 3.4 min.", "BoltzTraP2, band interpolation and Boltzmann transport (58 atoms, 10 bands, 363 irreducible k-points): 4 s on 4 vCPUs (AMD EPYC).", "Together these used 54 vCPU-minutes."]}}